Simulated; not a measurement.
{"title": "A matched pair for the selective deposition of HfO₂: HfI₄, with no inhibitor, on Ru(0001) and on HfO₂", "precursor": "HfI₄ [hafnium tetraiodide]", "series": ["Selective deposition: each precursor, with no inhibitor, on two surfaces. The first is bare Ru(0001), and the second is amorphous HfO₂ with 6.7 OH per nm²"], "method": "Plane-wave PAW DFT, on periodic slabs. Learned potentials quenched any glass and proposed the poses and paths, and r²SCAN+rVV10 refined the lowest, so it gives the structures, bond lengths and charges. The other functionals' energies are single points on those structures, with hybrids only where the slab has a gap. A lower pose or path may exist, and only a few sorts of first reaction were searched.", "known_errors": "Such calculations failed our test of whether they predict a measured selectivity. A kinetic rule, which we fixed beforehand, turned their energies into a call of growth on one surface, on the other, or with no selectivity. It was right for 22 of 50 published cases (44%), where always saying “no selectivity” is right for 25. Of the 25 selective cases it got 6 and had 3 backwards, and it called 9 of the other 25 selective. Where all the functionals agreed it was right for 19 of 38. On 24 further cases it got 11, as does that same guess. This tests the slabs, the energies and that rule together, and says nothing of any one energy's accuracy. The simpler comparisons of rates that are given here weren't tested themselves, and neither they nor the methods' agreement should be read as a forecast of whether or where a film grows. Each surface is one small, ideal patch, which is taken to stay as it is. A rate is that of the most reactive site that was found, however scarce, so a face with few such sites can seem as reactive as one with many. Steps, grain boundaries, dirt, later reactions, the precursor's decomposition in the gas and the growth of nuclei are left out, so a ratio of first steps' rates isn't a film's selectivity. This method's transition states missed our check against measurements: r²SCAN+rVV10 put 18 of 19, mostly of small molecules on silicon and metals, lower against the gas than experiments do, and was off by 0.38 eV on average (76% of their mean size, or 3.7 decades in a rate at 250 °C), and rev-vdW-DF2 by 0.30 eV (59%). A second check judged r²SCAN+rVV10's mean errors by pass marks that we fixed beforehand. Its measurements are mostly of small molecules, and its desorptions mostly of weakly bound ones, near 200 K. The 55 free-energy barriers to desorption from metals were 22% off, mostly too high, which passes, but is no better than guessing one value for all (rev-vdW-DF2 was 30% off, mostly too low, and misses). Without Au and Ag r²SCAN+rVV10's error is 32%, which would miss. The 31 on bare oxides and graphite were 18% off, which passes (rev-vdW-DF2 was 29% off, and misses). The 20 prefactors of desorption were 1.5 decades off, mostly too high, which only just passes, but is no better than guessing one value for all. The 16 free-energy barriers to a first reaction on metals were 26% off, mostly too low, which misses (rev-vdW-DF2 was 26% off, mostly too low, and misses). The 14 free-energy barriers to a layer's decomposition on metals were 51% off, mostly too high, which misses, and is no better than guessing one value for all (rev-vdW-DF2 was 50% off, and misses). The worst was four times too high, in a perfect layer that left its fragments no free site, and 3 more layers gave no value. The 10 chances that a precursor reacts at a collision were 4.2 decades off, too high in 8, which misses, and is no better than guessing one value for all (rev-vdW-DF2 was 4.0 decades off, too high in 8, and misses). About half of those references are our estimates from the dose that saturates a face, whereas the calculation is for its best site. The 12 chances that H₂ or CH₄ reacts at a collision with a metal were 1.6 decades off, too high in 12, which passes (rev-vdW-DF2 was 1.0 decades off, too high in 10, and passes). The 43 full layers' densities were 27% off, which misses. On metals the outcome was right for 42 of 43 molecules that react on heating, and 18 of 27 that leave whole, which misses. Another 5 of its slowest cases hadn't ended. No rate was checked for a precursor of Mo, Ru or Hf, on a native oxide, or for any precursor on a layer.", "definitions": "Energies are electronic ones, in eV, with no zero-point term. A binding energy, a top and a reaction energy count from the surface and the molecule apart, and are negative where they lie lower. A reaction's top is its highest saddle, or what stands in for one, and its products may lie higher still. Its barrier is that top above the whole molecule's bound state, as it's given. No barrier was searched between that state and the gas or a path's start, so the desorption barrier is taken as the binding's size. A reaction's values are those of the site where its path was followed, and its product may lie lower at another. A table of the fastest reaction's rates takes each method's own fastest at each temperature. A star marks what is bound to the surface, and ·H a molecule or ligand that has taken up a hydrogen.", "rates": {"about": "Rates are by transition-state theory, from each named method's energies on r²SCAN+rVV10's structures, with a value for each temperature. The spread is the range of the methods' logarithms. rev-vdW-DF2 and optB88-vdW are close kin, so their agreement shows little. Gases are ideal, with their translation, rigid rotation, symmetry number and spin. Calculated vibrations are r²SCAN+rVV10's harmonic ones, of the whole molecule and of the surface's light atoms that it engages. A small imaginary one counts as real, and any under 50 cm⁻¹ is raised to that. Estimated vibrations come from a rule of ours, which turns a gas's rigid motions into soft vibrations and is fitted to calculated ones, so their prefactors are only typical ones. On 919 calculated states, most of them outside that fit, it misses the free energy's thermal part by 12% on average (about 13-fold in a rate at 280 °C), and by far more with bulky ligands, so it's shifted to match a like calculated state where there is one. Every site is taken to cover 0.2 nm², to match the calculated one, to ignore its neighbours and to trap each molecule that strikes it while it's empty. Desorption follows from that by detailed balance. “At once” marks a constant over kT/h, about 10¹³ s⁻¹, where this theory fails and no spread is given. A reaction's rate is how fast an unreacted site is converted for good, if that were its only reaction. A product can fall back until its by-product leaves, or until a further step uses it up, which is assumed to take a second. Only the time that a site spends unreacted is counted, so a rate can exceed that step's. The rate includes the wait for a molecule, so it can't exceed the collisions, and methods that all reach that limit may still differ on the barrier. Tunnelling, other conformers and a weakly bound molecule's free gliding are left out, so the spread isn't the whole error. These are single steps on an ideal face, and not rates of growth.", "celsius": [150, 250, 350], "pressures_Pa": {"precursor": 10}}, "surfaces": {"Ru(0001)": {"is": "bare Ru(0001)", "work_function_eV": {"r²SCAN+rVV10": 5.15}}, "HfO₂": {"is": "amorphous HfO₂ with 6.7 OH per nm²", "note": "This is one patch of 1.2 nm² of one glass, whose sites differ from each other and from other patches'.", "slab's_band_edges_from_the_vacuum_eV": {"r²SCAN+rVV10": {"highest_filled": -5.69, "lowest_empty": -1.4}, "HSE06-D3(BJ)": {"highest_filled": -6.39, "lowest_empty": -1.07}}}}, "precursor_on_the_clean_surfaces": {"Ru(0001)": {"cell": "1.01 nm², 64 atoms before the gas, 3×3 k-points and 510 eV", "whole_molecule": {"held_by": "4 bonds between its Hf and the face's Ru and 10 bonds between its I and the face's Ru", "shortest_distances_Å": {"its Hf to the face's Ru": 2.44, "its I to the face's Ru": 2.74}, "its_most_stretched_bond": "Hf–I, by 19%", "bader_charge_of_the_bound_molecule_e": 0.06, "binding_energy_eV": {"r²SCAN+rVV10": -5.67, "rev-vdW-DF2": -5.01, "optB88-vdW": -4.68, "spread": "0.99 eV (17%)"}, "vibrations": "calculated", "desorption": {"log10_prefactor_per_second_at_250_C": 17.5, "log10_rate_constant_per_second": {"r²SCAN+rVV10": [-48.7, -36.0, -27.4], "rev-vdW-DF2": [-40.9, -29.7, -22.1], "optB88-vdW": [-36.9, -26.5, -19.4], "spread": [11.8, 9.5, 8.0]}}}, "fastest_reaction_by_r²SCAN+rVV10_at_250_C": {"equation": "HfI₄ → HfI₃* + I*", "doubts": ["Some of these results are doubtful; see the notes after them."], "sort": "scission of its Hf–I bond", "lengths_at_its_top_Å": {"Hf–I, parting": 3.47}, "bader_charge_of_the_gas's_atoms_at_its_end_e": 0.1, "barrier_eV": {"r²SCAN+rVV10": 0.09, "rev-vdW-DF2": 0.08, "optB88-vdW": 0.04, "spread": "0.05 eV"}, "top_eV": {"r²SCAN+rVV10": -5.58, "rev-vdW-DF2": -4.93, "optB88-vdW": -4.64, "spread": "0.94 eV (17%)"}, "reaction_energy_eV": {"r²SCAN+rVV10": -5.75, "rev-vdW-DF2": -5.07, "optB88-vdW": -4.72, "spread": "1.03 eV (18%)"}, "vibrations": "calculated", "log10_prefactor_per_second_at_250_C": 12.1, "notes_on_the_results": {"doubts": ["By r²SCAN+rVV10 at 250 °C its product mostly falls back, so its rate rests on the assumed further step, and would be higher if that is quicker, as when its parts move apart on the metal or one of them desorbs.", "Its reaction energy is that of a lower form of the product, to which no way was calculated."]}}, "log10_rate_of_the_fastest_reaction_per_site_per_second": {"r²SCAN+rVV10": [0.6, 0.4, 0.3], "rev-vdW-DF2": [0.4, 0.2, 0.1], "optB88-vdW": [0.1, 0.1, 0.0], "spread": [0.5, 0.3, 0.3]}}, "HfO₂": {"cell": "1.19 nm², 105 atoms before the gas, 1×1 k-points and 540 eV", "whole_molecule": {"held_by": "2 bonds between its Hf and the face's O, 1 bond between its I and the face's Hf and 1 hydrogen bond between its I and the face's H", "shortest_distances_Å": {"its Hf to the face's O": 2.12, "its I to the face's Hf": 3.34, "its I to the face's H": 2.65}, "its_most_stretched_bond": "Hf–I, by 9%", "bader_charge_of_the_bound_molecule_e": -0.06, "binding_energy_eV": {"r²SCAN+rVV10": -2.93, "rev-vdW-DF2": -2.4, "optB88-vdW": -2.66, "HSE06-D3(BJ)": -3.43, "ωB97M-V": -3.24, "spread": "1.03 eV (35%)"}, "vibrations": "calculated", "desorption": {"log10_prefactor_per_second_at_250_C": 18.2, "log10_rate_constant_per_second": {"r²SCAN+rVV10": [-15.3, -8.9, -4.6], "rev-vdW-DF2": [-9.0, -3.8, -0.3], "optB88-vdW": [-12.1, -6.3, -2.4], "HSE06-D3(BJ)": [-21.3, -13.7, -8.6], "ωB97M-V": [-19.0, -11.9, -7.1], "spread": [12.3, 9.9, 8.3]}}}, "fastest_reaction_by_r²SCAN+rVV10_at_250_C": {"equation": "O–H* + HfI₄ → O–HfI₃* + HI", "sort": "exchange of its I with the face's O–H", "lengths_at_its_top_Å": {"O–H, parting": 1.58, "H–I, forming": 1.71, "Hf–O, forming": 1.9}, "barrier_eV": {"r²SCAN+rVV10": 0.79, "rev-vdW-DF2": 0.67, "optB88-vdW": 0.68, "HSE06-D3(BJ)": 0.82, "ωB97M-V": 0.98, "spread": "0.31 eV (39%)"}, "top_eV": {"r²SCAN+rVV10": -2.14, "rev-vdW-DF2": -1.73, "optB88-vdW": -1.98, "HSE06-D3(BJ)": -2.61, "ωB97M-V": -2.26, "spread": "0.88 eV (41%)"}, "reaction_energy_with_the_by_product_in_the_gas_eV": {"r²SCAN+rVV10": -1.89, "rev-vdW-DF2": -1.6, "optB88-vdW": -1.78, "HSE06-D3(BJ)": -2.25, "ωB97M-V": -2.11, "spread": "0.65 eV (34%)"}, "desorption_barrier_of_the_by_product_eV": {"r²SCAN+rVV10": 0.52, "rev-vdW-DF2": 0.42, "optB88-vdW": 0.55, "HSE06-D3(BJ)": 0.69, "ωB97M-V": 0.59, "spread": "0.27 eV (52%)"}, "vibrations": "calculated and estimated", "log10_prefactor_per_second_at_250_C": 12.4}, "log10_rate_of_the_fastest_reaction_per_site_per_second": {"r²SCAN+rVV10": [3.8, 3.9, 3.9], "rev-vdW-DF2": [4.0, 3.9, 3.9], "optB88-vdW": [4.0, 3.9, 3.9], "HSE06-D3(BJ)": [2.7, 3.9, 3.9], "ωB97M-V": [2.3, 3.8, 3.9], "spread": [1.7, 0.1, 0.0]}, "other_reactions": [{"equation": "HfI₄ → HfI₃* + I*", "r²SCAN+rVV10": {"top_eV": -2.25, "reaction_energy_eV": -2.54}, "notes_on_the_results": {"doubts": ["At 250 °C its product mostly falls back."]}}]}}, "comparison": {"about": "These are calculated steps on ideal slabs, and no forecast of whether or where a film grows, even where the methods agree. A rule that we built on such steps called 22 of 50 published cases of selective deposition rightly (44%), where always saying “no selectivity” gets 25. What follows comes from the same states as the rates above. The precursor's uptake is how often an empty site gains it for at least a second. Where the bound molecule stays that long, every collision is assumed to count, less any that a calculated saddle before that state turns back. Otherwise it's the collisions times the chance of its likeliest reaction that leaves its central atom there. It has a range where a product can fall back or carry that atom off, or where the whole molecule, if it ignored its neighbours, would fill most sites but leaves within a second, as the further step that uses that state up takes a second or no time. Where r²SCAN+rVV10 has a by-product leave within that second, its calculated exit is the further step, and gives no range.", "log10_of_the_precursor's_uptake_on_Ru(0001)_over_that_on_HfO₂": {"r²SCAN+rVV10": [0.0, 0.0, 0.0], "rev-vdW-DF2": [0.0, 0.0, 0.0], "optB88-vdW": [0.0, 0.0, 0.0], "spread": [0.0, 0.0, 0.0]}, "at_250_C": "By r²SCAN+rVV10, on Ru(0001) the precursor binds by 5.7 eV and stays, and is assumed to be taken up at every collision, which is an upper limit, as any barrier on its way in is left out. On HfO₂ the precursor binds by 2.9 eV and stays, and is assumed to be taken up at every collision, which is an upper limit, as any barrier on its way in is left out. Its calculated uptake is within tenfold on the two by all 3 methods. It's over 1 s⁻¹ on both by all 3 methods."}, "run_times": {"about": "Measured hours of all the calculations that this pair draws on, most of which other records share. A card is a GPU.", "programs": ["dft", "dft", "PET-MAD-S 1.6.0", "simple-dftd3 1.7"], "r²SCAN+rVV10": {"core_hours": 122.98, "card_hours": 0.07}, "rev-vdW-DF2": {"core_hours": 15.93}, "optB88-vdW": {"core_hours": 14.94}, "HSE06-D3(BJ)": {"core_hours": 0.07, "card_hours": 0.09}, "ωB97M-V": {"core_hours": 0.18, "card_hours": 0.2}, "searches, and other runs": {"core_hours": 69.09, "card_hours": 0.06}}}